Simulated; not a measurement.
{"formula": "Cs2Ag2NpSe4", "space_group": "C2/m", "property": "altermagnetism and spin splitting", "method": {"name": "r²SCAN+rVV10", "program": "dft", "known_error": "Its classing of a given order agreed with a second analysis for all 137 antiferromagnets in our tests, so it is as sure as the calculated order and structure."}, "notes": ["These values belong to the calculated collinear order, which may well not be the real one, and another order would have others.", "The values leave out spin–orbit coupling.", "The remaining notes are on the crystal's structure and ground state.", "A partly filled 5f shell has several states in r²SCAN, and a calculation can end in one that is up to 0.1 eV per atom above the lowest, with another gap and another ranking of the magnetic orders.", "The moments on neptunium are the spins alone, without the orbital moment, which opposes the spin and is usually as large or larger. The real moments on neptunium, and their order, may be quite different, or they may vanish.", "r²SCAN puts the filled 5f levels of neptunium too high and the empty ones too low, so the real gap may be much wider than r²SCAN's.", "r²SCAN+rVV10 can choose the wrong magnetic order, or give one to a crystal that really has none."], "structure": {"cell": {"a": 15.562, "b": 4.276, "c": 8.418, "beta": 108.74}, "sites": [["Cs", "4i", 0.1357, 0, 0.5681], ["Ag", "4i", 0.318, 0, 0.0189], ["Np", "2a", 0, 0, 0], ["Se", "4i", 0.1885, 0, 0.1784], ["Se", "4i", 0.487, 0, 0.223]], "relaxed_in": "r²SCAN+rVV10", "starting_structure": "a calculated one from the Alexandria database"}, "values": {"is_altermagnet": false, "largest_spin_moment_within_a_sphere_μB": 3.11}, "ground_state": {"method": "r²SCAN+rVV10", "program": "dft", "energy_above_hull_meV_per_atom": 0, "magnetic_order": "antiferromagnetic"}, "notes_on_the_results": {"notes": ["In the calculated order, spins are opposed in all of the Np–Np pairs at 4.28 Å. The real crystal's pattern can be another.", "It isn't an altermagnet, since a translation takes one spin's atoms to the other's, which makes the two spins' bands the same at every k-point. None of the orders that were searched is one."]}}